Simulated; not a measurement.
{"material": "amorphous Al₀.₈Si₀.₂O₀.₆₄N₀.₆₄ on InGaAs₂", "family": "amorphous insulators on silicon, germanium and other cubic channels", "design": {"channel": "InGaAs2", "host": "Al", "guest": "Si", "share": 0.2, "nitrogen": 0.5}, "what": "one cell of amorphous Al₀.₈Si₀.₂O₀.₆₄N₀.₆₄", "formula": "Al48N38O39Si12", "method": "Quenched from the melt with the learned potential PET-MAD, which also gave the vibrations, and relaxed with its cell in r²SCAN (our DFT code). The gap with vibrations is from one snapshot, so its difference from the gap at rest is noisy. A gap is at Γ. It passes over one filled level for every 20 anions, and up to as many empty ones that are spread over fewer than ten atoms. Our DFT code is version 0.2.0, and VASP is version 6.6.1, in our patched build r10. PET-MAD gives forces in two ways, as the gradient of its energy and by a quicker direct prediction, which needn't agree with it. This cell was quenched with the gradient, and the glasses in the method's own check against measurements with the direct forces. The optical permittivity is from r²SCAN in VASP.", "check_against_measurements": {"summary": "This method failed its check, against internal photoemission from one group on 12 channels and photoemission from seven groups on silicon. Between channels, a change in the insulator's conduction edge over the channel's valence edge was 0.68 eV off (root mean square), where 0.5 was allowed and predicting no change gives 0.70. A change of insulator was 0.69 eV off for electrons, against 0.64, and 0.87 for holes, against 0.92. Without silica, both were about twice as far off as predicting no change. Against internal photoemission, the conduction edges of insulators other than silica lay 0.5 eV too low on silicon, on average, and 0.5 eV too high on germanium. Barriers for holes were 0.7 eV too high on average, and Al₂O₃'s and HfO₂'s on silicon 0.9 to 2.3 eV too high. Nine of the alloy channels weren't compared, SiGe among them. The channel's gap, which the barrier for electrons subtracts, is unchecked, as are the density, the permittivity and the bonds.", "properties": {}}, "caveats": ["By our own rule, a cell is partly crystallised if its cations' strongest Bragg peak is over half a perfect crystal's. Glassy ones have 0.15 to 0.4 of it, and some lie between.", "The hybrid's gaps of these glasses can miss those of real films by about 2 eV either way. Silica's is 9.9 eV against a measured 8.9 (Afanas'ev and Stesmans, 2000)."], "quench_ps": 13.8, "partly_crystallised": false, "density_g_cm3": 2.95, "optical_permittivity_zz": 3.37, "gap_ev": {"r2scan": 3.462, "hse06": 4.334, "dielectric_dependent_pbe0": 5.475, "dielectric_dependent_pbe0_with_vibrations": 5.174}, "cations": {"Al": {"anions_around": 4.271, "median_bond_angstrom": 1.854}, "Si": {"anions_around": 4.0, "median_bond_angstrom": 1.711}}, "largest_force_left_ev_angstrom": 0.041, "structure_from_learned_potential": {"lattice_angstrom": [[11.63, 0.0, 0.0], [0.0, 11.63, 0.0], [0.0, 0.0, 11.63]], "sites_fractional": [["Al", 0.8985, 0.9342, 0.4504], ["O", 0.1066, 0.4332, 0.1874], ["N", 0.749, 0.8282, 0.0647], ["Al", 0.529, 0.7047, 0.9657], ["N", 0.0995, 0.2684, 0.0023], ["O", 0.4203, 0.0074, 0.3519], ["N", 0.79, 0.9251, 0.8504], ["N", 0.0143, 0.5225, 0.3549], ["Al", 0.6982, 0.1534, 0.608], ["Al", 0.6633, 0.8123, 0.3539], ["O", 0.2654, 0.4525, 0.0085], ["O", 0.8864, 0.397, 0.9776], ["O", 0.3259, 0.4231, 0.6003], ["N", 0.9782, 0.673, 0.6875], ["Al", 0.6102, 0.1842, 0.0149], ["O", 0.7782, 0.5807, 0.0827], ["N", 0.0742, 0.0816, 0.8111], ["Al", 0.5048, 0.4694, 0.3732], ["Si", 0.7929, 0.961, 0.7062], ["O", 0.7909, 0.2848, 0.5676], ["N", 0.7917, 0.429, 0.2755], ["O", 0.5184, 0.8546, 0.0237], ["Al", 0.6545, 0.5451, 0.1742], ["Al", 0.0785, 0.1535, 0.4737], ["Al", 0.1568, 0.8223, 0.395], ["Al", 0.3446, 0.1538, 0.0924], ["Al", 0.4567, 0.2992, 0.2223], ["Al", 0.0313, 0.3678, 0.8902], ["N", 0.1994, 0.6735, 0.3781], ["Si", 0.0165, 0.6508, 0.8293], ["Al", 0.1634, 0.5342, 0.2922], ["O", 0.9808, 0.295, 0.383], ["Al", 0.557, 0.8681, 0.6183], ["O", 0.5441, 0.625, 0.0972], ["Si", 0.1468, 0.0166, 0.7039], ["N", 0.417, 0.8144, 0.6898], ["Al", 0.5082, 0.2102, 0.4662], ["O", 0.3637, 0.1683, 0.5018], ["N", 0.4178, 0.2687, 0.7914], ["Al", 0.1688, 0.1887, 0.8803], ["Si", 0.3745, 0.1329, 0.8232], ["O", 0.3139, 0.5753, 0.2258], ["Al", 0.6791, 0.3971, 0.574], ["Al", 0.684, 0.3112, 0.2492], ["Al", 0.2673, 0.8106, 0.6078], ["Si", 0.5574, 0.2935, 0.7679], ["Si", 0.441, 0.9224, 0.2468], ["N", 0.6455, 0.9847, 0.6832], ["O", 0.3807, 0.0014, 0.1346], ["N", 0.6661, 0.0365, 0.0186], ["O", 0.1119, 0.9002, 0.2632], ["Al", 0.2891, 0.5483, 0.5093], ["Al", 0.6604, 0.0575, 0.3362], ["N", 0.9478, 0.7375, 0.2285], ["N", 0.5925, 0.9296, 0.2369], ["O", 0.7546, 0.1716, 0.297], ["N", 0.595, 0.7871, 0.4927], ["Si", 0.0138, 0.1769, 0.0766], ["O", 0.1009, 0.0955, 0.1545], ["N", 0.3598, 0.6848, 0.9817], ["O", 0.5353, 0.6016, 0.6588], ["Al", 0.6474, 0.5589, 0.7633], ["Al", 0.5565, 0.6379, 0.5109], ["O", 0.4247, 0.3433, 0.406], ["O", 0.0099, 0.8073, 0.4545], ["N", 0.7065, 0.67, 0.2845], ["N", 0.3951, 0.7819, 0.2431], ["Al", 0.9697, 0.6698, 0.3723], ["O", 0.2925, 0.8924, 0.9121], ["Al", 0.3197, 0.3863, 0.751], ["Al", 0.4034, 0.9603, 0.9881], ["Al", 0.084, 0.3277, 0.6754], ["N", 0.1405, 0.2809, 0.5369], ["Al", 0.4017, 0.6515, 0.709], ["Si", 0.9022, 0.571, 0.6128], ["N", 0.6323, 0.5001, 0.4658], ["O", 0.0909, 0.0509, 0.5786], ["O", 0.217, 0.4461, 0.4149], ["Al", 0.008, 0.8188, 0.6321], ["N", 0.9536, 0.2911, 0.7721], ["O", 0.9585, 0.929, 0.0859], ["N", 0.1785, 0.3372, 0.7981], ["O", 0.8576, 0.6238, 0.4831], ["O", 0.1894, 0.0986, 0.3641], ["N", 0.4726, 0.0206, 0.8571], ["N", 0.2649, 0.89, 0.4766], ["N", 0.2914, 0.0576, 0.7226], ["Al", 0.7593, 0.5467, 0.3791], ["N", 0.4214, 0.5987, 0.4262], ["Al", 0.8365, 0.276, 0.0477], ["Al", 0.9002, 0.1897, 0.3089], ["Al", 0.3084, 0.0351, 0.4474], ["Al", 0.2772, 0.5645, 0.9195], ["O", 0.5522, 0.2063, 0.3077], ["O", 0.6293, 0.1968, 0.8563], ["Al", 0.2918, 0.313, 0.4946], ["N", 0.9888, 0.4493, 0.5999], ["O", 0.7649, 0.9316, 0.3743], ["O", 0.0114, 0.5155, 0.8693], ["O", 0.1359, 0.7803, 0.0808], ["Al", 0.2237, 0.7728, 0.9639], ["Al", 0.198, 0.3573, 0.0958], ["N", 0.8986, 0.1364, 0.9816], ["Al", 0.3987, 0.659, 0.1309], ["O", 0.6009, 0.42, 0.8057], ["N", 0.146, 0.866, 0.696], ["N", 0.5563, 0.4245, 0.2302], ["N", 0.7767, 0.5021, 0.6736], ["Al", 0.8694, 0.3659, 0.6705], ["O", 0.8186, 0.1063, 0.7108], ["N", 0.974, 0.0615, 0.3696], ["O", 0.3559, 0.5326, 0.7961], ["Al", 0.6321, 0.0237, 0.8468], ["Al", 0.0571, 0.4065, 0.4621], ["O", 0.4842, 0.2132, 0.0894], ["N", 0.5838, 0.273, 0.6216], ["Al", 0.8062, 0.7148, 0.1626], ["O", 0.2785, 0.6555, 0.6155], ["O", 0.3031, 0.2728, 0.1811], ["Al", 0.9323, 0.1423, 0.8158], ["N", 0.2979, 0.13, 0.9501], ["O", 0.1571, 0.6694, 0.8703], ["Si", 0.635, 0.9129, 0.0918], ["Al", 0.7712, 0.7717, 0.9085], ["Si", 0.0917, 0.0393, 0.2813], ["Al", 0.879, 0.5477, 0.9726], ["Si", 0.3386, 0.6796, 0.3315], ["N", 0.9088, 0.6937, 0.9185], ["Si", 0.0287, 0.8299, 0.1517], ["Al", 0.9553, 0.405, 0.2566], ["N", 0.6445, 0.6815, 0.8628], ["N", 0.9346, 0.2577, 0.1707], ["O", 0.626, 0.1036, 0.4792], ["O", 0.6955, 0.2811, 0.092], ["Al", 0.8368, 0.9801, 0.003], ["N", 0.8795, 0.9072, 0.6054], ["Al", 0.3602, 0.928, 0.7785]]}, "structure_after_r2scan": {"lattice_angstrom": [[11.655, 0.153, -0.246], [0.153, 11.436, 0.101], [-0.246, 0.101, 11.786]], "sites_fractional": [["Al", 0.896, 0.9372, 0.4556], ["O", 0.1028, 0.4345, 0.1864], ["N", 0.7492, 0.8278, 0.0655], ["Al", 0.5283, 0.7042, 0.9689], ["N", 0.1, 0.2663, 0.0041], ["O", 0.415, 0.9949, 0.3492], ["N", 0.7837, 0.9272, 0.8528], ["N", 0.0144, 0.5203, 0.3562], ["Al", 0.6983, 0.1542, 0.6096], ["Al", 0.6651, 0.8145, 0.3565], ["O", 0.2619, 0.4536, 0.0095], ["O", 0.8795, 0.3985, 0.9649], ["O", 0.3262, 0.4238, 0.6019], ["N", 0.9803, 0.6695, 0.6921], ["Al", 0.6092, 0.188, 0.012], ["O", 0.7878, 0.582, 0.087], ["N", 0.076, 0.0747, 0.8182], ["Al", 0.5081, 0.4668, 0.374], ["Si", 0.7905, 0.9593, 0.7076], ["O", 0.7879, 0.2861, 0.5682], ["N", 0.7927, 0.4361, 0.2726], ["O", 0.5181, 0.8564, 0.0239], ["Al", 0.666, 0.5456, 0.1787], ["Al", 0.0747, 0.1587, 0.4724], ["Al", 0.1531, 0.8191, 0.3977], ["Al", 0.3494, 0.1565, 0.0896], ["Al", 0.4601, 0.2952, 0.2196], ["Al", 0.0321, 0.367, 0.8874], ["N", 0.2015, 0.6705, 0.3743], ["Si", 0.0154, 0.6521, 0.835], ["Al", 0.1607, 0.5318, 0.2929], ["O", 0.983, 0.2882, 0.3839], ["Al", 0.556, 0.8682, 0.6158], ["O", 0.5494, 0.621, 0.0996], ["Si", 0.1424, 0.0188, 0.7048], ["N", 0.4185, 0.8141, 0.6869], ["Al", 0.5066, 0.2061, 0.4627], ["O", 0.3664, 0.1623, 0.5], ["N", 0.4205, 0.27, 0.7901], ["Al", 0.1699, 0.1843, 0.8843], ["Si", 0.3749, 0.1341, 0.8183], ["O", 0.3142, 0.5713, 0.2243], ["Al", 0.675, 0.3989, 0.5791], ["Al", 0.6918, 0.3196, 0.2381], ["Al", 0.2668, 0.8134, 0.6076], ["Si", 0.5586, 0.2936, 0.7662], ["Si", 0.4413, 0.9179, 0.2424], ["N", 0.6432, 0.9866, 0.6799], ["O", 0.3817, 0.0019, 0.1308], ["N", 0.6668, 0.0384, 0.022], ["O", 0.1127, 0.8989, 0.2656], ["Al", 0.2902, 0.5499, 0.5041], ["Al", 0.6511, 0.0645, 0.3334], ["N", 0.9557, 0.7363, 0.228], ["N", 0.5915, 0.9281, 0.2357], ["O", 0.748, 0.1776, 0.2917], ["N", 0.5953, 0.7884, 0.4919], ["Si", 0.0119, 0.1786, 0.0769], ["O", 0.0979, 0.0953, 0.1595], ["N", 0.3616, 0.6822, 0.9837], ["O", 0.5365, 0.5984, 0.6569], ["Al", 0.6507, 0.5598, 0.7656], ["Al", 0.5558, 0.6383, 0.5109], ["O", 0.4309, 0.343, 0.4136], ["O", 0.0091, 0.805, 0.4581], ["N", 0.7151, 0.6743, 0.2857], ["N", 0.3962, 0.7765, 0.2383], ["Al", 0.967, 0.6701, 0.3733], ["O", 0.2952, 0.8915, 0.9073], ["Al", 0.3166, 0.3878, 0.7504], ["Al", 0.401, 0.9681, 0.9829], ["Al", 0.0859, 0.322, 0.6761], ["N", 0.1453, 0.2808, 0.5406], ["Al", 0.4031, 0.6482, 0.7061], ["Si", 0.9022, 0.571, 0.6158], ["N", 0.6366, 0.5023, 0.4644], ["O", 0.072, 0.0619, 0.5858], ["O", 0.2204, 0.4414, 0.4133], ["Al", 0.0089, 0.816, 0.634], ["N", 0.9578, 0.2886, 0.771], ["O", 0.9552, 0.9322, 0.089], ["N", 0.1802, 0.3341, 0.8006], ["O", 0.8606, 0.6241, 0.4842], ["O", 0.1834, 0.1025, 0.3676], ["N", 0.4741, 0.0181, 0.8523], ["N", 0.2593, 0.8913, 0.4767], ["N", 0.2865, 0.0608, 0.7214], ["Al", 0.7615, 0.5474, 0.3833], ["N", 0.4225, 0.5971, 0.4254], ["Al", 0.8326, 0.2797, 0.0383], ["Al", 0.8958, 0.1896, 0.3042], ["Al", 0.3091, 0.0325, 0.4408], ["Al", 0.2778, 0.5654, 0.9187], ["O", 0.5336, 0.1852, 0.307], ["O", 0.631, 0.1946, 0.857], ["Al", 0.2948, 0.3118, 0.498], ["N", 0.9874, 0.4462, 0.5985], ["O", 0.7629, 0.9349, 0.377], ["O", 0.02, 0.5174, 0.8855], ["O", 0.1383, 0.7874, 0.08], ["Al", 0.2254, 0.7768, 0.9665], ["Al", 0.1954, 0.3608, 0.0965], ["N", 0.8976, 0.1388, 0.98], ["Al", 0.4023, 0.651, 0.1312], ["O", 0.6048, 0.4194, 0.8049], ["N", 0.1472, 0.867, 0.6923], ["N", 0.5589, 0.4201, 0.2344], ["N", 0.7782, 0.5048, 0.675], ["Al", 0.8707, 0.3642, 0.6679], ["O", 0.8186, 0.1052, 0.7136], ["N", 0.9707, 0.0578, 0.3674], ["O", 0.3539, 0.5339, 0.7973], ["Al", 0.6325, 0.0232, 0.845], ["Al", 0.0584, 0.4051, 0.4648], ["O", 0.4863, 0.2179, 0.0859], ["N", 0.5834, 0.2735, 0.6243], ["Al", 0.8114, 0.7164, 0.166], ["O", 0.279, 0.6558, 0.6101], ["O", 0.3059, 0.2723, 0.1784], ["Al", 0.9333, 0.1396, 0.8188], ["N", 0.3065, 0.1273, 0.9476], ["O", 0.1555, 0.6756, 0.8735], ["Si", 0.6342, 0.9131, 0.0935], ["Al", 0.7658, 0.7728, 0.9122], ["Si", 0.0875, 0.039, 0.2852], ["Al", 0.8812, 0.55, 0.9756], ["Si", 0.338, 0.6765, 0.3259], ["N", 0.9055, 0.6954, 0.9161], ["Si", 0.0321, 0.8307, 0.1525], ["Al", 0.9554, 0.4074, 0.2548], ["N", 0.6404, 0.6813, 0.8659], ["N", 0.9307, 0.2611, 0.1676], ["O", 0.6326, 0.1086, 0.478], ["O", 0.6945, 0.29, 0.0842], ["Al", 0.8313, 0.9821, 0.005], ["N", 0.8763, 0.9047, 0.609], ["Al", 0.3612, 0.9262, 0.7766]]}, "run_times": ["r²SCAN and HSE06 on the channel's crystal in our DFT code (8 atoms): 279 s on 16 vCPUs (AMD EPYC).", "melt and quench of the insulator on the channel with PET-MAD, 10 runs (280 atoms): 693 to 2,501 s each on 16 vCPUs (AMD EPYC, Intel Xeon).", "r²SCAN relaxation of the stack in our DFT code, 10 runs (280 atoms): 294 to 865 s each on 16 vCPUs (AMD EPYC, Intel Xeon).", "melt, quench and vibrations of the glass with PET-MAD, on its energy's gradient, 6 runs (137 atoms): 5,158 to 5,510 s each on 4 vCPUs (AMD EPYC).", "r²SCAN relaxation of the glass in our DFT code, 6 runs (137 atoms): 93 to 279 s each on 16 vCPUs (AMD EPYC, Intel Xeon).", "levels of the glass in our DFT code, once with HSE06 and twice with dielectric-dependent PBE0, 6 runs (137 atoms): 135 to 282 s each on 16 vCPUs (AMD EPYC, Intel Xeon)."]}